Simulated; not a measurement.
{"what": "The passage of one Cd atom through monolayer 1H-WSe₂ with one W vacancy.", "series": ["Metals through monolayer 1H-WSe₂ with one W vacancy (the metal changes)", "Cd through openings in monolayer 1H-WSe₂ (the opening changes)", "Cd through sheets with one metal vacancy (the sheet changes)"], "method": "Plane-wave PAW DFT in our DFT code, with a smooth cutoff about 450 eV, Gaussian smearing of 0.01 eV, a dipole correction and a search for lower electronic states at each minimum and top. Structures, and every value that names no other method, are from r²SCAN+rVV10 on Γ alone, at its own lattice constant. The values of HSE06+rVV10, rev-vdW-DF2, RPBE are single points at those structures, and not their own minima or saddles. HSE06's rVV10 has our DFT code's own fitted damping. RPBE has no dispersion. Each value under energies includes the change that r²SCAN+rVV10 gave on a Γ-centred 3×3 k-mesh. The periodic cell is neutral, with one guest, and the sheet free-standing, with no substrate, metal film or field. Energies are static, with no zero-point or thermal terms, and with collinear spin and no spin–orbit coupling.", "search": "The learned potential PET-MAD-S 1.6 proposed the structures: it dropped the atom on up to ten spots of each face (or of one, where they're alike) and put it at 16 random places in the sheet, all within 2.5 Å of the defect's middle, and relaxed 2 ways through, of which 1 had its minima relaxed in DFT. The minima and tops given here were then relaxed in r²SCAN+rVV10, with every atom free and the cell fixed, the tops by a climbing elastic band. The atom was also dropped into the widest channel in r²SCAN+rVV10 itself. The path is the lowest over all those hops, which may be joined through copies by symmetry. Hops that looked far lower than the highest weren't climbed. No path was tried on which the atom stays behind in place of one of the sheet's, so a lower route may exist.", "lab_check": "The barriers are unchecked, as we found no measured one for a metal's passage through a known opening. Against related measurements, mostly on supported sheets or bulk crystals, r²SCAN+rVV10 missed two of our marks. Taking a top under the free atom's energy plus 0.3 eV as passable, it gave 4 of 5 reported outcomes (3 of them inferred with DFT's help), but not the only one that was blocked, Au at bilayer silica. For K on graphene it gave a binding 46% (0.46 eV) stronger, and a height just over 7% lower, than those on graphite, against marks of 25% and 7%. It met our marks on 6 bond lengths in graphene's holes (1.2% off on average; 4 are EXAFS fits of N-doped carbon powders) and on adatoms' sites and magnetism (5 of 6 right, but not Co's site).", "known_errors": "The search can miss a lower path or minimum. A second one, with other random starts and twice the effort, moved 5 of 58 random cases' barriers by over 0.1 eV: one down by 0.4 eV (53%), and four up by 8 to 14%. Another learned potential led DFT to a barrier over 0.1 eV lower in 2 of 27 (by 4 to 5%), and to such a deeper minimum in 1 of 28 (by 7% of its binding). Cells about twice as large moved 10 barriers by 0.05 eV on average (1.5% of their mean, but 45% of the smallest), and their binding energies by up to 7%, though the cases that depend most on the k-mesh weren't among them. In 4 cases VASP, on the same structures, differed by up to 0.02 eV in the barrier (at most 8%) and up to 0.13 eV in the binding energy (29% of that one).", "definitions": "A minimum counts if the guest has pulled none of the sheet's atoms from its place and lies within 3.3 Å of the defect's axis, or else only where no other was found. A landing is the lowest such one that an atom dropped from that side relaxed into, which can lie within the sheet, or at which the proposed paths stopped at over 2.2 Å from the middle on that side, if the way from there has the same top. A barrier is the path's top over that landing, so it leaves out the energy to get away again afterwards. The binding energy is the free atom's and the empty sheet's, less that of the deepest minimum that counts, which needn't lie on the path. A height is over the sheet's middle plane, as that lies about the atom. The solid metal is hcp Cd.", "empty_sheet": {"cell": "W26Se54", "unstrained_lattice_constant_A": 3.299, "faces_are_alike": false, "widest_straight_channel_radius_to_the_nuclei_A": 1.87, "cell_moment_muB": {"r²SCAN+rVV10": 0.0, "HSE06+rVV10": 0.0, "rev-vdW-DF2": 0.0, "RPBE": 0.0}, "highest_filled_and_lowest_empty_level_from_the_upper_vacuum_eV": {"r²SCAN+rVV10": [-5.15, -4.73], "HSE06+rVV10": [-5.41, -4.64]}, "about": "This is the lowest form that was found from starts near the plain cut. One whose atoms have hopped to other sites could be lower.", "largest_move_as_the_opening_relaxed_A": 0.28}, "free_atom_moment_muB": {"r²SCAN+rVV10": 0.0, "HSE06+rVV10": 0.0, "rev-vdW-DF2": 0.0, "RPBE": 0.0}, "outcome": "From above the atom relaxes as far as it does from below, so no barrier was found on the way in. What holds it back is the depth of its minimum. Another drop stopped further out, at a height of 4.5 Å and 2.1 eV higher in r²SCAN+rVV10, and the hop in from there wasn't climbed. From below, another drop stopped further out, at a height of -4.4 Å and 2.1 eV higher in r²SCAN+rVV10, and the hop in from there wasn't climbed. In r²SCAN+rVV10 the opening holds the atom 2.2 eV more tightly than the perfect sheet does, so getting away costs more than passing.", "energies": {"barrier_from_above_eV": {"r²SCAN+rVV10": 0.0}, "barrier_from_below_eV": {"r²SCAN+rVV10": 0.0}, "binding_energy_eV": {"r²SCAN+rVV10": 2.39, "HSE06+rVV10": 2.8, "rev-vdW-DF2": 1.45, "RPBE": 0.72}, "deepest_minimum_over_the_solid_metal_eV": {"r²SCAN+rVV10": -1.06}, "deepest_minimum_over_an_adatom_on_the_perfect_sheet_eV": {"r²SCAN+rVV10": -2.17, "HSE06+rVV10": -2.56, "rev-vdW-DF2": -1.29, "RPBE": -0.87}}, "agreement": {"binding_energy": "The 4 functionals span 2.08 eV (87% of r²SCAN+rVV10's value), and agree on the sign."}, "landing_from_above": {"height_A": 0.0, "nearest_neighbours_A": {"Se": [2.71, 2.71, 2.71, 2.71, 2.72, 2.72]}, "guest_hirshfeld_moment_muB": 0.05, "guest_bader_charge_e": 0.81, "largest_move_of_a_sheet_atom_A": 0.45, "cell_moment_muB": {"r²SCAN+rVV10": 2.0, "HSE06+rVV10": 2.0, "rev-vdW-DF2": 2.0, "RPBE": 2.0}, "highest_filled_and_lowest_empty_level_from_the_upper_vacuum_eV": {"r²SCAN+rVV10": [-5.06, -4.8], "HSE06+rVV10": [-5.32, -4.69]}}, "landing_from_below": {"height_A": -0.0, "nearest_neighbours_A": {"Se": [2.71, 2.71, 2.72, 2.72, 2.72, 2.72]}, "guest_hirshfeld_moment_muB": 0.05, "guest_bader_charge_e": 0.81, "largest_move_of_a_sheet_atom_A": 0.45, "cell_moment_muB": {"r²SCAN+rVV10": 2.0, "HSE06+rVV10": 2.0, "rev-vdW-DF2": 2.0, "RPBE": 2.0}, "highest_filled_and_lowest_empty_level_from_the_upper_vacuum_eV": {"r²SCAN+rVV10": [-5.06, -4.8], "HSE06+rVV10": [-5.32, -4.69]}}, "structures": {"about": "Cartesian positions in Å, from r²SCAN+rVV10, of the guest and of 24 of the sheet's atoms about its way.", "cell": [[14.846, 8.572, 0.0], [-14.846, 8.572, 0.0], [0.0, 0.0, 17.0]], "empty": ["W 3.34 -0.06 0.00", "Se -3.28 1.87 1.69", "Se -3.23 1.89 -1.60", "Se 1.62 -0.92 1.52", "Se 1.77 -1.02 -1.77", "W -1.61 2.90 0.11", "Se 0.00 2.09 1.87", "Se 0.00 1.78 -1.42", "Se -1.64 4.77 -1.61", "W 1.61 2.90 0.11", "Se 3.28 1.87 1.69", "Se 3.23 1.90 -1.60", "Se 1.64 4.77 -1.61", "W -1.73 -2.85 -0.11", "Se 0.00 -3.72 1.54", "Se 0.00 -3.79 -1.74", "W 1.73 -2.85 -0.12", "Se 3.31 -3.81 1.62", "Se -3.31 -3.81 1.62", "Se -4.99 -0.98 1.66", "Se -4.99 -0.96 -1.69", "W -3.34 -0.06 0.00", "Se -1.63 -0.92 1.52", "Se -1.76 -1.02 -1.76"], "landing_from_above": ["Cd -0.03 0.02 0.00", "W 3.39 -0.04 0.00", "Se -3.24 1.87 1.62", "Se -3.24 1.87 -1.62", "Se 1.79 -1.04 1.72", "Se 1.79 -1.04 -1.71", "W -1.61 3.01 0.00", "Se 0.02 2.13 1.71", "Se 0.02 2.13 -1.71", "Se -1.66 4.86 -1.69", "W 1.69 3.00 0.00", "Se 3.29 1.90 1.65", "Se 3.29 1.90 -1.64", "Se 1.67 4.86 -1.69", "W -1.75 -2.96 0.00", "Se 0.00 -3.80 1.65", "Se 0.00 -3.80 -1.64", "W 1.73 -2.92 0.00", "Se 3.35 -3.85 1.68", "Se -3.37 -3.88 1.69", "Se -5.04 -0.99 1.69", "Se -5.04 -0.99 -1.69", "W -3.41 -0.11 0.00", "Se -1.83 -1.08 1.71", "Se -1.83 -1.08 -1.71"], "landing_from_below": ["Cd -0.03 0.01 0.00", "W 3.40 -0.04 0.00", "Se -3.24 1.87 1.62", "Se -3.24 1.87 -1.62", "Se 1.79 -1.04 1.71", "Se 1.79 -1.04 -1.72", "W -1.61 3.01 0.00", "Se 0.02 2.13 1.70", "Se 0.02 2.13 -1.71", "Se -1.66 4.86 -1.69", "W 1.69 3.00 0.00", "Se 3.29 1.90 1.64", "Se 3.29 1.90 -1.65", "Se 1.67 4.86 -1.69", "W -1.75 -2.96 0.00", "Se 0.00 -3.80 1.64", "Se 0.00 -3.80 -1.65", "W 1.73 -2.92 0.00", "Se 3.35 -3.85 1.68", "Se -3.37 -3.88 1.68", "Se -5.04 -0.99 1.69", "Se -5.04 -0.99 -1.69", "W -3.41 -0.11 0.00", "Se -1.83 -1.08 1.70", "Se -1.83 -1.08 -1.71"]}, "run_times": ["relaxation with r²SCAN+rVV10 in our DFT code (3 atoms): 8 s on 8 vCPUs (AMD EPYC).", "starting structures, relaxed by the learned potential PET-MAD-S 1.6 (80 atoms): 45 s on 4 vCPUs (AMD EPYC).", "r²SCAN+rVV10 relaxations in our DFT code, with searches for lower electronic states, 31 runs (80 to 81 atoms): 159 to 3,646 s each on 16 vCPUs (AMD EPYC, AMD EPYC 9755, Intel Xeon).", "a search for resting places and paths, by the learned potential PET-MAD-S 1.6 (81 atoms): 297 s on 8 vCPUs (AMD EPYC).", "single points in our DFT code, with searches for lower electronic states, by r²SCAN+rVV10, rev-vdW-DF2, RPBE, 4 runs (1 to 81 atoms): 18 to 1,320 s each on 16 vCPUs (AMD EPYC).", "HSE06+rVV10 single point in our DFT code, started from r²SCAN+rVV10's, with searches for lower electronic states, 2 runs (81 atoms): 82 to 92 s each on one H100.", "HSE06+rVV10 single point in our DFT code, started from r²SCAN+rVV10's, with searches for lower electronic states, 2 runs (1 to 80 atoms): 13 to 51 s each on one H200.", "r²SCAN+rVV10 relaxation of the solid metal in our DFT code (2 atoms): 8 s on 8 vCPUs (AMD EPYC)."]}